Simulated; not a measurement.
{"material": "amorphous SiO₂/largely crystalline HfO₂ with an oxide layer of 75% Al and 25% Po", "family": "dipole layers between amorphous silica and largely crystalline hafnia", "design": {"dopant": "Po", "codopant": "Al", "share": 75}, "added_cations_1e14_per_cm2": {"Al": 5.44, "Po": 1.81}, "method": "Learned potentials made this structure. NEP89 quenched the two films, and PET-MAD relaxed them, and then, with every mass set to 25 u, melted the middle of the stack at 5000 K, held it at 3200 K for 4.5 ps, cooled it to 1400 K in 9 ps and then to 100 K, and relaxed it. r²SCAN at 500 eV (PAW, Γ point, dipole correction) then relaxed it for up to 12 steps, towards 0.12 eV/Å. Atoms tagged 0 stayed where the potentials put them, and those tagged 2 moved as one body. The undoped stacks' and crystalline oxides' values were calculated beforehand in the DFT code, with the same PAW files. A threshold shift is the vacuum step of a blank, which is the same stack with a layer of HfO₂, less this stack's.", "check_against_measurements": "This method missed its check: for six elements, differences between mean shifts were 0.32 V off, where 0.25 was allowed and predicting no change gives 0.44. That supports a large change's direction, and not its size. The other quantities are unchecked. Measured with Al alone, in other stacks: +40 mV for each 10¹⁴/cm² (Suarez-Segovia et al., IEEE Electron Device Letters), and +0.12 V for 0.56 nm of its oxide (Zheng et al., IEEE Transactions on Electron Devices, 2022). No measured shift was compared for Po.", "limits": "There is no silicon channel, gate metal or fixed charge, and the layer was put at the interface by hand. The potentials have no explicit long-range electrostatics. PET-MAD's energies favour large dipoles more than r²SCAN's do, so it probably exaggerates differences between layers. The slab's free faces can set its gap. The melt's height is fixed by an assumed volume for each oxide, which the added thickness mostly repeats.", "note": "This is one small glass. Its step scatters from glass to glass by 0.6 to 1.2 V, depending on the layer, so only the mean of many is a prediction. A state's shares are as the DFT code divides it among the atoms, and another division would give other shares.", "zero_of_the_shifts": "The blank only adds HfO₂ to HfO₂, which should shift nothing, yet its vacuum step lies 0.26 ± 0.05 V from that of the stack with no layer, for an unknown cause. So the zero of these shifts is unsure by about that much, and those from the blank were mostly more negative than the measured ones.", "threshold_shift_of_all_cells_V": {"mean": -0.368, "standard_error": 0.079, "cells": 126, "mean_from_the_stack_with_no_layer": -0.106}, "r2SCAN": {"vacuum_step_hafnia_less_silica_eV": -1.182, "slab_gap_eV": 3.787, "highest_filled_state_shares": {"O": 0.89, "Si": 0.04, "Hf": 0.0, "Al": 0.0, "Po": 0.08}, "lowest_empty_state_shares": {"O": 0.48, "Si": 0.04, "Hf": 0.02, "Al": 0.0, "Po": 0.45}, "threshold_shift_V": -0.746, "largest_force_left_eV_per_angstrom": 0.065, "dopants": {"Al": {"effective_coordination_number": 4.32, "oxygen_bond_angstrom": 1.812, "share_of_its_oxygens_on_Si": 0.23, "share_of_its_oxygens_on_Hf": 0.77}, "Po": {"effective_coordination_number": 3.74, "oxygen_bond_angstrom": 2.064, "share_of_its_oxygens_on_Si": 0.5, "share_of_its_oxygens_on_Hf": 0.38}}, "Si_O_Si_bridges": 40, "oxygens_on_one_Si": 16, "O_O_bonds": 0}, "structure_from_the_learned_potentials": {"cell_angstrom": [10.5, 10.5, 29.0], "elements": "O O O O Si O O Si Si Si O O Si O O O O Si Si O O O O O Si Si O Si O O O O O Si Si Si O Si Si Si Si O O O O O O Si O O O O O O O O O O Si Si Si O O Si O O Si O O O Si O O O O O Hf O O Hf O O O O Hf O O O O O O O Hf O Hf O Hf O O Hf O O Hf Hf Hf Hf O Hf Hf O O Hf O O Hf O O O O O O Hf Hf O Hf O O O O O Hf Hf Hf O O Hf O Hf O O Hf O O O O O Al Al Al Al O O Po Po O O Al O O O O O O Al O", "tags": "101101000001100010010001011001010111111110001101100101011110111010010001211112222122122111112211122211121112211212122121211121121212222212211222111111111111111111111", "positions_angstrom": [[4.793, 5.59, 9.826], [8.428, 9.501, 7.573], [1.18, 2.734, 9.746], [2.322, 4.84, 17.303], [6.46, 1.243, 6.096], [8.188, 9.455, 15.227], [7.334, 5.438, 5.813], [0.918, 10.482, 6.61], [5.293, 10.36, 8.341], [8.407, 6.592, 6.272], [3.147, 2.494, 6.179], [3.112, 1.462, 13.614], [6.515, 9.179, 10.91], [2.041, 4.934, 6.149], [6.105, 4.55, 8.063], [6.341, 0.931, 7.689], [5.464, 10.114, 9.992], [0.314, 2.493, 8.423], [7.405, 8.448, 8.268], [1.814, 9.037, 10.314], [0.814, 1.424, 7.333], [8.409, 8.034, 5.441], [5.873, 8.886, 7.88], [6.164, 3.476, 12.916], [0.693, 5.272, 7.017], [3.714, 0.857, 12.227], [3.014, 1.678, 11.03], [3.574, 0.929, 6.224], [9.287, 2.164, 8.816], [5.119, 3.068, 10.287], [3.861, 0.274, 7.7], [3.521, 9.746, 12.143], [2.281, 0.068, 5.712], [2.558, 8.517, 11.661], [1.771, 7.66, 15.962], [2.085, 3.017, 11.034], [7.54, 5.807, 11.594], [3.854, 5.711, 11.11], [8.933, 2.416, 10.473], [9.075, 5.296, 11.85], [9.207, 10.166, 11.596], [7.872, 6.982, 7.764], [10.147, 10.115, 5.662], [5.003, 0.852, 5.426], [5.305, 1.193, 12.181], [3.248, 7.178, 11.121], [0.218, 3.897, 7.682], [6.012, 2.571, 11.602], [0.567, 1.154, 13.98], [9.927, 5.966, 6.246], [1.153, 6.205, 8.245], [6.028, 8.034, 12.0], [7.592, 0.254, 5.436], [0.658, 8.738, 15.352], [3.555, 4.084, 8.19], [7.364, 2.273, 10.779], [4.864, 5.689, 12.381], [10.061, 6.599, 11.624], [1.688, 2.284, 13.802], [6.264, 4.364, 6.431], [6.312, 6.463, 12.461], [9.704, 9.514, 10.243], [2.806, 4.477, 11.054], [4.898, 4.13, 9.103], [9.342, 3.944, 10.981], [6.743, 2.852, 5.981], [3.355, 4.049, 6.564], [1.281, 3.034, 12.42], [0.94, 9.397, 7.814], [4.732, 4.597, 5.876], [8.635, 9.6, 5.963], [7.396, 8.331, 9.859], [4.487, 9.606, 21.758], [10.093, 0.929, 16.517], [3.519, 9.612, 18.24], [2.998, 4.295, 19.864], [8.051, 7.885, 16.71], [7.256, 0.86, 23.518], [1.958, 9.604, 21.552], [0.716, 2.606, 23.14], [7.255, 7.862, 23.53], [7.556, 10.102, 11.746], [7.255, 4.355, 23.524], [4.812, 4.36, 23.567], [10.069, 10.339, 14.935], [4.812, 7.854, 23.569], [4.491, 2.608, 21.753], [8.266, 7.805, 20.026], [3.268, 2.498, 18.019], [7.181, 1.377, 15.179], [1.662, 7.442, 17.545], [7.523, 4.054, 15.418], [5.961, 2.607, 23.147], [9.734, 9.606, 21.761], [6.986, 2.681, 19.396], [8.362, 4.333, 19.877], [9.799, 4.294, 18.362], [4.814, 0.859, 23.569], [7.207, 6.115, 21.569], [5.959, 9.606, 23.15], [3.307, 8.051, 15.656], [3.048, 0.917, 19.924], [9.965, 0.817, 18.434], [0.71, 6.107, 23.143], [4.442, 0.909, 18.178], [2.236, 6.15, 19.107], [5.968, 0.767, 19.46], [3.373, 7.857, 22.038], [5.955, 6.108, 23.15], [5.828, 2.494, 17.51], [8.119, 6.105, 17.786], [8.62, 7.858, 22.052], [4.279, 6.284, 18.076], [7.205, 9.608, 21.565], [6.996, 6.198, 19.429], [4.49, 6.109, 21.75], [10.068, 4.36, 23.571], [9.077, 6.936, 15.268], [2.009, 7.86, 23.516], [8.474, 0.88, 19.9], [9.736, 6.11, 21.757], [4.312, 4.259, 17.535], [4.48, 8.114, 17.266], [8.346, 2.643, 17.838], [3.376, 4.358, 22.035], [8.522, 9.522, 17.902], [0.353, 5.607, 19.213], [1.962, 2.609, 21.552], [2.89, 7.904, 19.974], [2.009, 4.354, 23.509], [7.314, 9.547, 19.5], [3.378, 0.857, 22.035], [8.624, 4.359, 22.05], [10.069, 0.858, 23.57], [9.738, 2.61, 21.757], [0.714, 9.604, 23.142], [1.63, 8.055, 12.882], [8.626, 0.858, 22.047], [2.009, 0.855, 23.506], [9.715, 9.351, 12.968], [10.455, 7.327, 13.514], [1.96, 6.113, 21.556], [10.067, 7.855, 23.574], [7.211, 2.613, 21.563], [9.472, 5.162, 13.466], [6.664, 6.117, 13.997], [7.245, 2.608, 16.398], [6.045, 4.484, 14.376], [8.882, 5.155, 15.141], [1.355, 4.721, 15.86], [6.192, 8.074, 16.059], [9.584, 1.26, 11.453], [0.376, 8.07, 9.23], [6.273, 10.1, 14.861], [5.208, 10.338, 16.59], [5.904, 4.423, 19.151], [2.228, 2.643, 19.588], [1.81, 3.353, 14.96], [10.111, 4.554, 16.331], [4.874, 4.373, 15.681], [1.29, 6.338, 15.037], [0.796, 10.117, 19.009], [0.492, 2.644, 18.914], [2.323, 9.609, 19.655], [6.156, 8.046, 18.716]]}, "structure_after_r2SCAN": {"cell_angstrom": [10.5, 10.5, 29.0], "elements": "O O O O Si O O Si Si Si O O Si O O O O Si Si O O O O O Si Si O Si O O O O O Si Si Si O Si Si Si Si O O O O O O Si O O O O O O O O O O Si Si Si O O Si O O Si O O O Si O O O O O Hf O O Hf O O O O Hf O O O O O O O Hf O Hf O Hf O O Hf O O Hf Hf Hf Hf O Hf Hf O O Hf O O Hf O O O O O O Hf Hf O Hf O O O O O Hf Hf Hf O O Hf O Hf O O Hf O O O O O Al Al Al Al O O Po Po O O Al O O O O O O Al O", "tags": "101101000001100010010001011001010111111110001101100101011110111010010001211112222122122111112211122211121112211212122121211121121212222212211222111111111111111111111", "positions_angstrom": [[4.858, 5.525, 9.938], [8.428, 9.501, 7.573], [1.164, 2.803, 9.738], [2.089, 5.04, 17.046], [6.46, 1.243, 6.096], [7.942, 9.522, 14.882], [7.334, 5.438, 5.813], [0.918, 10.482, 6.61], [5.293, 10.36, 8.341], [8.407, 6.592, 6.272], [3.147, 2.494, 6.179], [3.055, 1.548, 13.613], [6.489, 9.215, 10.871], [2.041, 4.934, 6.149], [6.105, 4.55, 8.063], [6.341, 0.931, 7.689], [5.418, 10.119, 9.981], [0.314, 2.493, 8.423], [7.405, 8.448, 8.268], [1.765, 8.973, 10.26], [0.814, 1.424, 7.333], [8.409, 8.034, 5.441], [5.873, 8.886, 7.88], [6.007, 3.523, 12.718], [0.693, 5.272, 7.017], [3.615, 0.884, 12.231], [2.932, 1.71, 11.039], [3.574, 0.929, 6.224], [9.287, 2.164, 8.816], [5.048, 2.945, 10.164], [3.861, 0.274, 7.7], [3.388, 9.78, 12.151], [2.281, 0.068, 5.712], [2.516, 8.506, 11.613], [1.73, 7.738, 15.537], [2.04, 3.067, 11.04], [7.428, 5.876, 11.437], [3.858, 5.733, 11.164], [8.872, 2.422, 10.421], [8.968, 5.353, 11.657], [9.165, 10.198, 11.448], [7.872, 6.982, 7.764], [10.147, 10.115, 5.662], [5.003, 0.852, 5.426], [5.219, 1.162, 12.146], [3.341, 7.232, 11.079], [0.218, 3.897, 7.682], [5.928, 2.512, 11.496], [0.546, 1.046, 13.79], [9.927, 5.966, 6.246], [1.153, 6.205, 8.245], [6.0, 8.113, 12.006], [7.592, 0.254, 5.436], [0.511, 8.773, 15.128], [3.555, 4.084, 8.19], [7.309, 2.235, 10.72], [4.83, 5.781, 12.495], [9.957, 6.634, 11.386], [1.565, 2.279, 13.76], [6.264, 4.364, 6.431], [6.302, 6.546, 12.404], [9.657, 9.575, 10.087], [2.803, 4.514, 11.112], [4.898, 4.13, 9.103], [9.232, 3.974, 10.861], [6.743, 2.852, 5.981], [3.355, 4.049, 6.564], [1.2, 3.1, 12.403], [0.94, 9.397, 7.814], [4.732, 4.597, 5.876], [8.635, 9.6, 5.963], [7.367, 8.32, 9.858], [4.042, 9.761, 21.418], [9.751, 1.052, 16.179], [3.054, 9.836, 17.89], [2.584, 4.449, 19.565], [7.777, 8.016, 16.422], [6.811, 1.015, 23.177], [1.513, 9.759, 21.211], [0.271, 2.761, 22.8], [6.81, 8.017, 23.189], [7.524, 10.168, 11.655], [6.81, 4.51, 23.184], [4.367, 4.515, 23.226], [9.876, 10.342, 14.706], [4.367, 8.009, 23.228], [4.046, 2.763, 21.412], [7.761, 7.938, 19.664], [2.931, 2.68, 17.735], [6.815, 1.394, 14.942], [1.889, 7.601, 17.144], [7.24, 4.081, 15.163], [5.516, 2.762, 22.806], [9.289, 9.761, 21.42], [6.629, 2.805, 19.094], [8.0, 4.431, 19.561], [9.392, 4.462, 18.083], [4.369, 1.014, 23.228], [6.762, 6.27, 21.228], [5.514, 9.761, 22.809], [3.226, 8.194, 15.158], [2.62, 1.079, 19.594], [9.571, 0.998, 18.096], [0.265, 6.262, 22.802], [4.071, 1.062, 17.857], [1.896, 6.274, 18.832], [5.561, 0.933, 19.166], [2.928, 8.011, 21.697], [5.51, 6.262, 22.809], [5.493, 2.626, 17.179], [7.544, 6.255, 17.477], [8.175, 8.013, 21.711], [4.269, 6.385, 17.905], [6.76, 9.763, 21.224], [6.312, 6.426, 19.052], [4.044, 6.264, 21.409], [9.623, 4.515, 23.231], [8.923, 7.067, 15.055], [1.564, 8.015, 23.175], [8.085, 1.042, 19.57], [9.291, 6.265, 21.416], [4.052, 4.385, 17.241], [4.058, 8.292, 17.031], [8.025, 2.741, 17.534], [2.93, 4.513, 21.694], [8.152, 9.687, 17.574], [-0.007, 5.899, 18.714], [1.517, 2.764, 21.211], [2.516, 8.076, 19.62], [1.564, 4.508, 23.168], [6.925, 9.724, 19.179], [2.932, 1.012, 21.695], [8.178, 4.514, 21.709], [9.624, 1.013, 23.229], [9.293, 2.765, 21.417], [0.269, 9.759, 22.801], [1.542, 7.956, 12.746], [8.181, 1.013, 21.706], [1.564, 1.01, 23.165], [9.657, 9.322, 12.769], [10.294, 7.332, 13.329], [1.514, 6.268, 21.216], [9.622, 8.01, 23.233], [6.766, 2.767, 21.222], [9.324, 5.261, 13.273], [6.757, 6.121, 13.903], [6.939, 2.649, 16.108], [5.782, 4.569, 14.129], [8.474, 5.319, 14.854], [1.03, 4.783, 15.678], [5.915, 8.19, 15.828], [9.555, 1.294, 11.402], [0.334, 8.063, 9.173], [5.971, 10.118, 14.652], [4.873, 10.401, 16.354], [5.498, 4.473, 18.929], [1.84, 2.791, 19.259], [1.521, 3.31, 14.958], [9.763, 4.711, 16.065], [4.57, 4.554, 15.375], [1.134, 6.366, 14.798], [0.368, 10.262, 18.681], [0.12, 2.835, 18.586], [1.907, 9.788, 19.322], [5.604, 8.381, 18.502]]}, "run_times": ["melt and quench of 2 cells with the learned potential PET-MAD, 64 runs (165 atoms): 3,810 to 7,407 s each on 4 vCPUs (AMD EPYC).", "r²SCAN relaxation, 127 runs (165 atoms): 298 to 1,766 s each on 16 vCPUs (AMD EPYC, Intel Xeon).", "HSE06 single point, 4 runs (165 atoms): 636 to 881 s each on 16 vCPUs (AMD EPYC, Intel Xeon)."]}